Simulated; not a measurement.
{"formula": "GaTe", "space_group": "Fm-3m", "property": "relaxed structure and formation energy", "method": {"name": "r²SCAN", "program": "dft", "known_error": "On compounds other than oxides and halides in our tests, it missed measured formation enthalpies by 0.06 eV per atom and volumes by 1.6% on average. Its competing phases and elements may have used one too. Put on one zero, their energies agreed within 0.13 meV per atom in nine of ten, but about one magnetic run in fifty ended in another state."}, "notes": ["A learned potential took the relaxation's first steps, and DFT finished it. No distortion of lower symmetry was looked for, except any that an order of spins or orbitals brings, so the crystal may be unstable against one.", "The values with spin–orbit coupling rest on a further run, with no atom moved. All the others leave it out.", "The hull is built from a list of measured and predicted phases of these elements, in the same method. Most of those were relaxed by a learned potential and then loosely by DFT, which in a few left the potential's cell as it was.", "The states at the Fermi level are averaged over about 0.1 eV.", "The formation energy is relative to α-Ga and trigonal Te."], "structure": {"cell": {"a": 5.859}, "sites": [["Ga", "4a", 0, 0, 0], ["Te", "4b", 0.5, 0.5, 0.5]], "relaxed_in": "r²SCAN", "before_relaxation": {"source": "a calculated one from the Materials Cloud three-dimensional crystals database, as copied in the data set Massive Atomic Diversity", "space_group": "Fm-3m", "cell": {"a": 5.792}, "sites": [["Ga", "4a", 0, 0, 0], ["Te", "4b", 0.5, 0.5, 0.5]]}}, "values": {"formation_energy_eV_per_atom": -0.216, "energy_above_hull_meV_per_atom": 229, "cohesive_energy_eV_per_atom": 2.77, "band_gap_eV": 0.0, "states_at_fermi_level_per_eV_per_atom": 0.37, "unenhanced_sommerfeld_coefficient_mJ_per_K2_per_mol_of_atoms": 0.88, "density_g_per_cm3": 6.52, "volume_Å3_per_atom": 25.14, "magnetic_order": "none", "formation_energy_with_spin_orbit_eV_per_atom": -0.211, "band_gap_with_spin_orbit_eV": 0.0, "states_at_fermi_level_with_spin_orbit_per_eV_per_atom": 0.38, "dimensions_of_bonding": 3, "is_polar": false, "nearest_neighbours_Å": {"Ga–Te": 2.93}, "neighbours": {"Ga": "6 Te at 2.93 Å [GaTe₆ octahedron]", "Te": "6 Ga at 2.93 Å"}, "lowest_mixture_of_other_formulas": [{"formula": "Ga7Te10", "space_group": "R32", "share_of_atoms": 0.85, "formation_energy_eV_per_atom": -0.412, "structure_is_from": "the Materials Project"}, {"formula": "Ga", "share_of_atoms": 0.15}], "energy_above_that_mixture_meV_per_atom": 134}, "measured": ["Measured on GaTe (layered, C2/m): band gap 1.66 eV (300 K).", "Measured on GaTe (layered, C2/m): band gap 1.8 eV (0 K).", "Measured on GaTe (monoclinic, C2/m): density 5.44 g/cm³.", "Measured on GaTe (C2/m): formation enthalpy -78.8 kJ/mol (298 K, calorimetry).", "Measured on GaTe (C2/m): formation enthalpy -78 kJ/mol, or -0.40421 eV/atom (298 K, calorimetry).", "Measured on GaTe (C2/m): volume 29.94 Å³/atom (diffraction)."], "notes_on_the_results": {"notes": ["Through its 6 Te, Ga shares edges with 12 Ga, and corners with 6 Ga (Ga–Te–Ga 180°).", "The crystal lies 229 meV per atom above another structure of this formula, a measured one (COD 2107252) in space group C2/m. That structure has a formation energy of −0.445 eV per atom and 32.1 Å³ per atom, and is listed with 12 atoms in its primitive cell. On its own mesh of k-points, that structure's gap is 1.5 eV in r²SCAN.", "No moments survive from a start with parallel spins. The first, coarse run had moments, which died in the relaxation."]}, "run_times": {"relaxation_and_ground_state": ["r²SCAN single point, 3 runs (2 atoms): from 2 s (10×10×10 k-mesh, light settings) to 5 s (6×6×6 k-mesh, spin-polarised) on 4 vCPUs (AMD EPYC), summing to 11 s.", "r²SCAN relaxation, 3 runs (2 atoms): from 4 s to 7 s (both of those: 12×12×12 k-mesh, spin-polarised, 4 steps) on 4 vCPUs (AMD EPYC), summing to 15 s.", "r²SCAN single point with band energies (2 atoms, 1,024 k-points, bands at 145 k-points): 6 s on 4 vCPUs (AMD EPYC).", "r²SCAN single point with density of states (2 atoms, 14×14×14 k-mesh): 6 s on 4 vCPUs (AMD EPYC).", "r²SCAN+SOC single point with density of states (2 atoms, 14×14×14 k-mesh): 14 s on 4 vCPUs (AMD EPYC).", "Together these used 3.5 vCPU-minutes."]}}